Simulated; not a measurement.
{"formula": "AlSb", "crystal": "AlSb", "space_group": "F-43m", "property": "how much a point defect lowers the lattice thermal conductivity", "of": {"defect": "Si on Al's site", "site": "4a (0, 0, 0)", "charge": -1, "unpaired_electrons": 0, "guest's_distance_from_that_site_in_r²SCAN_Å": 1.69, "masses_amu": {"Si": 28.1, "Al": 27.0}, "1e20_per_cm3_as_percent_of_the_atoms": 0.3}, "series": ["Defects on Al's site in AlSb, at a charge of −1, as scatterers of heat", "Si on Al's site in AlSb, at each charge, as a scatterer of heat", "Si on Al's site in different crystals, at a charge of −1, as a scatterer of heat"], "method": {"programs": "VASP 6.6.1 for the forces, phono3py 4.13 for three-phonon scattering and the Boltzmann equation, FourPhonon 1.3 for four-phonon scattering, and our own scripts for the sum over the three lowest branches, isotope scattering (by Tamura's formula), relaxations, force constants and T-matrix", "steps": ["The defect's spin and starting structure were taken from a separate search of ours in VASP, among several structures.", "It was relaxed in r²SCAN in supercells of 64 and 216 sites, and from r²SCAN's structure in HSE06 and in PBEsol in 64, each at that method's own lattice constants, in a uniform background charge. Since one k-point can distort a defect in the small supercell, r²SCAN relaxed it there with 4 symmetric ones, and the force that one alone then leaves was taken out of the other two methods' relaxations. Its distances and stretching constants are given for the large supercell in r²SCAN, and for the small one in the other two.", "In each of those, force constants were calculated for the guest and its first neighbours, and for any far-moved or spin-bearing atoms and their neighbours, by moves of ±0.02 Å, with symmetry used for equivalent atoms. In r²SCAN's small supercell that was done for the nearest 20 atoms, out to about the second neighbours, and every method takes the outer ones' part from there. HSE06 and PBEsol take the change from the small supercell to the large one from r²SCAN. Further out, to about 12 Å, the change in the force constants comes from the defect's strain and the pure crystal's third-order constants.", "Each phonon's rate of scattering is the T-matrix's, which holds to all orders for one defect in an endless crystal (after Mingo and others, 2010). It's averaged over the defect's orientations, multiplied by the concentration, and added to the phonon's other rates. A rate that is given for a frequency is a weighted mean over the phonons within about 12% of it, each scaled to it as the fourth power (or within about 20% and as the square, for the pure crystal's). So near a sharp resonance it can be far from the rate at that very frequency. Mass and bonds interfere, so their separate parts don't add up to the whole. A resonance here is a frequency at which one scattering channel's phase shift rises through an odd multiple of π/2, where that channel scatters as strongly as it can. It may be sharp or very broad, and is counted only if the shift goes on by at least 0.1π before it falls back. The shifts are found with the crystal's spectrum smoothed over about 0.2% of its highest frequency, so a resonance that needs a sharper feature of that spectrum, such as a flat band's edge, isn't counted. In 200 tests on coarser grids of frequencies and wavevectors, 96% gave the same result within 3%. In the others the lowest resonance moved by up to 60%, or was found on only one grid.", "The pure crystal was relaxed in each method, at 0 K and with no thermal expansion. HSE06's was relaxed in r²SCAN with the hybrid's change in the forces and stress added, as found in a supercell of 64 atoms.", "Its harmonic force constants come from moving each atom by ±0.02 Å, in r²SCAN in a supercell of 216 atoms. HSE06's and PBEsol's are those, plus the method's own difference from r²SCAN in 64 atoms. Each supercell has one k-point, away from Γ, and a cutoff of 420 eV. The dipoles' long-range part has VASP's Born charges in PBEsol, and the electronic permittivity in r²SCAN from our DFT code. It's multiplied by 1.05 in HSE06 and 0.91 in PBEsol, as fitted to their distant force constants.", "Its third- and fourth-order constants were fitted to the forces in small, randomly shaken supercells, in r²SCAN and in PBEsol. HSE06 has no fit of its own. It takes r²SCAN's, with the third order multiplied by 1.04, the ratio of the two methods' cubic forces in one shaken supercell.", "The conductivity is the lattice's alone, with three-phonon, four-phonon and natural isotope scattering, and is a mean over directions unless one is named. Relaxation times were summed over a mesh of 29,791 wavevectors, except in the three lowest branches, which our own script summed over 6,000 distinct ones that crowd towards Γ. There the three- and four-phonon rates are interpolated, with the three-phonon ones near Γ calculated on meshes two and four times as fine. For longer waves than were calculated, both are taken to fall as the square of the frequency. What the full solution of the Boltzmann equation adds to the relaxation times' result was taken from a mesh of 9,261 wavevectors, and the tunnelling between branches was added."], "known_error": "This method missed our pass mark against measurements at 300 K. For 11 impurities that give few free carriers, r²SCAN's added thermal resistivity is typically off by a factor of 1.6, either way, where the mark was 1.5. The worst three are off by 2.5 to 3, and the conductivity itself typically by 22%. Of 21 pairs of their samples that differ clearly, 15 are in the right order. A twelfth impurity gave no result. It's much worse for dopants that give free carriers. For five in Si, 3C-SiC and GaN, the measured added resistivity is typically four times r²SCAN's, and can be far more, probably because the carriers' own scattering is left out. So these values aren't those of a crystal with that many free carriers. The change in the force constants is cut off beyond the nearest atoms, in every method alike. Against r²SCAN's own forces for a frozen sound wave, on ten dopants, that put the bonds' part of the scattering off by about 10% in the middle of the acoustic band, and by a typical factor of 1.5 (2.7 at worst) at the lowest frequencies tested, either way. Against published calculations of 12 defects, r²SCAN's added resistivity is within 40% for nine. For three shallow dopants it's about two to four times smaller than theirs, which we haven't explained."}, "results": {"r²SCAN": {"mean_conductivity_at_300_K_without_free_carriers_W_per_m_K": {"pure": 62.6, "1e17 per cm³": 62.0, "1e18 per cm³": 57.7, "1e19 per cm³": 38.8, "1e20 per cm³": 14.9, "1e21 per cm³": 4.84}, "defects_per_cm3_that_lower_it_by": {"a tenth": 1.3e+18, "half": 1.9e+19}, "with_1e20_defects_per_cm3": {"fall_at_300_K_percent": 76, "added_thermal_resistivity_at_300_K_m_K_per_kW": 51, "conductivity_at_300_K_with_part_of_the_scattering_W_per_m_K": {"the change of mass alone": 62.5, "the change of the bonds alone": 14.9}, "other_conductivities_W_per_m_K": {"at 200 K": {"pure": 104, "with_defects": 19.3}, "at 400 K": {"pure": 42.9, "with_defects": 12.4}, "at 600 K": {"pure": 25.1, "with_defects": 9.48}, "with boundaries that limit free paths to 20 nm, at 300 K": {"pure": 6.33, "with_defects": 3.83}, "with boundaries that limit free paths to 100 nm, at 300 K": {"pure": 17.9, "with_defects": 6.48}, "with boundaries that limit free paths to 1000 nm, at 300 K": {"pure": 42.6, "with_defects": 9.37}}, "below_which_half_of_the_heat_is_carried_by_relaxation_times_at_300_K": {"frequency_THz": {"pure": 1.9}, "free_path_nm": {"pure": 350}}, "mean_scattering_rates_of_phonons_at_300_K_per_ns": {"0.5 THz": {"by_the_defects": 0.37, "by_their_mass_alone": 5.6e-06, "by_their_bonds_alone": 0.37, "in_the_pure_crystal": 1.5}, "1 THz": {"by_the_defects": 38, "by_their_mass_alone": 0.00011, "by_their_bonds_alone": 38, "in_the_pure_crystal": 2.8}, "1.5 THz": {"by_the_defects": 64, "by_their_mass_alone": 0.0012, "by_their_bonds_alone": 64, "in_the_pure_crystal": 8.6}, "2 THz": {"by_the_defects": 86, "by_their_mass_alone": 0.0063, "by_their_bonds_alone": 86, "in_the_pure_crystal": 19}, "3 THz": {"by_the_defects": 83, "by_their_mass_alone": 0.0071, "by_their_bonds_alone": 82, "in_the_pure_crystal": 14}}}, "lowest_resonance": {"frequency_THz": 1.2}, "the_guest's_neighbours": [{"to": "3 Sb", "distance_Å": 2.64, "stretching_constant_eV_per_Å2": 5.2}, {"to": "1 Al", "distance_Å": 3.12, "stretching_constant_eV_per_Å2": 0.3}, {"to": "2 Al", "distance_Å": 3.14, "stretching_constant_eV_per_Å2": 0.3}, {"to": "1 Sb", "distance_Å": 4.09, "stretching_constant_eV_per_Å2": 0.2}], "Al's_neighbours_in_the_pure_crystal": [{"to": "4 Sb", "distance_Å": 2.68, "stretching_constant_eV_per_Å2": 5.0}], "principal_stiffnesses_against_moving_that_atom_alone_eV_per_Å2": {"Si": [3.9, 8.1, 8.2], "Al in the pure crystal": [8.2, 8.2, 8.2]}}, "PBEsol": {"mean_conductivity_at_300_K_without_free_carriers_W_per_m_K": {"pure": 40.7, "1e17 per cm³": 40.4, "1e18 per cm³": 38.5, "1e19 per cm³": 28.7, "1e20 per cm³": 13.6, "1e21 per cm³": 5.17}, "defects_per_cm3_that_lower_it_by": {"a tenth": 2.1e+18, "half": 3.4e+19}, "with_1e20_defects_per_cm3": {"fall_at_300_K_percent": 66, "added_thermal_resistivity_at_300_K_m_K_per_kW": 49, "conductivity_at_300_K_with_part_of_the_scattering_W_per_m_K": {"the change of mass alone": 40.7, "the change of the bonds alone": 13.6}, "other_conductivities_W_per_m_K": {"at 200 K": {"pure": 68.7, "with_defects": 18.5}, "at 400 K": {"pure": 28.0, "with_defects": 11.0}, "at 600 K": {"pure": 16.6, "with_defects": 8.06}, "with boundaries that limit free paths to 20 nm, at 300 K": {"pure": 5.02, "with_defects": 3.13}, "with boundaries that limit free paths to 100 nm, at 300 K": {"pure": 12.2, "with_defects": 5.12}, "with boundaries that limit free paths to 1000 nm, at 300 K": {"pure": 25.9, "with_defects": 8.06}}, "below_which_half_of_the_heat_is_carried_by_relaxation_times_at_300_K": {"frequency_THz": {"pure": 1.3}, "free_path_nm": {"pure": 400}}, "mean_scattering_rates_of_phonons_at_300_K_per_ns": {"0.5 THz": {"by_the_defects": 0.25, "by_their_mass_alone": 7e-06, "by_their_bonds_alone": 0.25, "in_the_pure_crystal": 1.7}, "1 THz": {"by_the_defects": 17, "by_their_mass_alone": 0.00015, "by_their_bonds_alone": 17, "in_the_pure_crystal": 3.1}, "1.5 THz": {"by_the_defects": 90, "by_their_mass_alone": 0.0023, "by_their_bonds_alone": 90, "in_the_pure_crystal": 17}, "2 THz": {"by_the_defects": 87, "by_their_mass_alone": 0.0081, "by_their_bonds_alone": 87, "in_the_pure_crystal": 35}, "3 THz": {"by_the_defects": 83, "by_their_mass_alone": 0.0031, "by_their_bonds_alone": 84, "in_the_pure_crystal": 35}}}, "lowest_resonance": {"frequency_THz": 1.2}, "the_guest's_neighbours": [{"to": "3 Sb", "distance_Å": 2.65, "stretching_constant_eV_per_Å2": 4.9}, {"to": "2 Al", "distance_Å": 3.09, "stretching_constant_eV_per_Å2": 0.5}, {"to": "1 Al", "distance_Å": 3.11, "stretching_constant_eV_per_Å2": 0.5}, {"to": "1 Sb", "distance_Å": 4.03, "stretching_constant_eV_per_Å2": 0.2}], "Al's_neighbours_in_the_pure_crystal": [{"to": "4 Sb", "distance_Å": 2.67, "stretching_constant_eV_per_Å2": 5.0}], "principal_stiffnesses_against_moving_that_atom_alone_eV_per_Å2": {"Si": [3.8, 7.7, 7.8], "Al in the pure crystal": [7.9, 7.9, 7.9]}}}, "structure": {"host": {"cell_in_Å": {"r²SCAN": {"a": 6.184}, "PBEsol": {"a": 6.169}}, "sites_in_r²SCAN": [["Al", "4a", 0.0, 0.0, 0.0], ["Sb", "4c", 0.25, 0.25, 0.25]], "starting_structure": "a measured one from the Crystallography Open Database"}, "the_guest's_place_in_r²SCAN_as_fractions_of_the_cell": [0.842, 0.842, 0.842], "nearby_atoms_in_r²SCAN_in_Å_from_the_guest_with_x_along_a_and_y_in_the_plane_of_a_and_b": [["Si", 0.0, 0.0, 0.0], ["Sb", -0.55, -0.55, 2.52], ["Sb", -0.56, 2.52, -0.55], ["Sb", 2.52, -0.56, -0.55], ["Al", -2.09, -2.1, 0.96], ["Al", -2.11, 0.98, -2.11], ["Al", 0.98, -2.11, -2.11], ["Sb", -3.68, -0.58, -0.58], ["Sb", -0.57, -3.68, -0.58], ["Sb", -0.58, -0.58, -3.68], ["Sb", 2.36, 2.36, 2.36], ["Al", 1.01, 4.05, -2.09], ["Al", 1.02, -2.09, 4.05], ["Al", 4.05, 1.01, -2.09], ["Al", -2.09, 1.02, 4.05], ["Al", 4.06, -2.09, 1.02], ["Al", -2.09, 4.06, 1.01]]}, "notes": {"on all the methods": ["These values are for this defect alone, spread at random, with no clusters or precipitates. The higher concentrations may be far more than the crystal can dissolve.", "A charged defect comes with free carriers or with other defects that balance its charge, and their own scattering is left out, as is any heat that carriers conduct. For a shallow dopant, the free carriers can scatter more than the dopant does.", "The charge's pull on the ions is included only within the supercell. In 16 tests in r²SCAN, carrying it on to 11 Å by Coulomb's law typically raised the added resistivity by about 10% (from −4 to +21%), so it's probably a little low here, unless other charges screen that pull. The rates at the lowest frequencies typically rose by half, and at most nearly threefold, while some others fell. In 56 more tests it moved the lowest resonance by over 10% in about a tenth, and at most by a factor of two.", "In r²SCAN the guest has moved 1.7 Å off the site of the Al that it replaces, so it isn't a plain substitution, and is more like an interstitial beside a vacancy.", "Spin–orbit coupling is left out.", "In r²SCAN, the added resistivity at 1e20 per cm³ changes by 1.4% without the finest mesh of wavevectors, by relaxation times, and by 0.37% if the second neighbours' own force constants come from the strain alone.", "In the small supercell, one k-point leaves a force of up to 0.11 eV/Å in r²SCAN on the structure that was relaxed with several. So the defect feels its periodic images strongly there, and the other methods' differences from r²SCAN are less sure.", "The pure crystal's own force constants and scattering rates were calculated once beforehand, in 218 core-hours, which the runs below leave out.", "VASP prints its BRMIX warning once in a charged cell's first, rough run, since that starts from neutral atoms' density. That one is harmless."], "on PBEsol": ["Left free, it lost some of the symmetry of r²SCAN's structure in the small supercell, but gained under 1 meV by that. The single k-point lacks that symmetry too and is the likely cause, so it was relaxed again with the symmetry held, and that is the structure used."]}, "run_times": ["r²SCAN relaxation in VASP, 5 runs (64 to 216 atoms): 438 to 2,028 s each on 32 vCPUs (AMD EPYC, Intel Xeon).", "r²SCAN relaxation in VASP (64 atoms): 76 s on 16 vCPUs (Intel Xeon).", "r²SCAN force constants in VASP, 2 runs (64 atoms): 865 to 1,833 s each on 16 vCPUs (Intel Xeon).", "the change in the force constants, and the supercell's stability, 4 runs: 1 to 2 s each on 4 vCPUs (AMD EPYC, Intel Xeon).", "r²SCAN force constants in VASP, 6 runs (216 atoms): 1,264 to 2,210 s each on 32 vCPUs (AMD EPYC, Intel Xeon).", "the T-matrix, and the Boltzmann equation in phono3py, 3 runs: 280 to 411 s each on 16 vCPUs (AMD EPYC, Intel Xeon).", "the scattering's phase shifts, for any resonances, 3 runs: 63 to 73 s each on 16 vCPUs (AMD EPYC, Intel Xeon).", "HSE06 relaxation in VASP (64 atoms): 538 s on 16 vCPUs (Intel Xeon).", "HSE06 force constants in VASP, 2 runs (64 atoms): 589 to 1,503 s each on 16 vCPUs (AMD EPYC, Intel Xeon).", "PBEsol relaxation in VASP, 2 runs (64 atoms): 145 to 163 s each on 16 vCPUs (AMD EPYC, Intel Xeon).", "PBEsol force constants in VASP (64 atoms): 661 s on 16 vCPUs (Intel Xeon)."]}